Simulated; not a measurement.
{"material": "amorphous Al₀.₉Sn₀.₁O₁.₅₅ on GaN", "family": "amorphous insulators on GaN and silicon carbide", "design": {"channel": "GaN", "host": "Al", "guest": "Sn", "share": 0.1, "nitrogen": 0}, "what": "one cell of amorphous Al₀.₉Sn₀.₁O₁.₅₅", "formula": "Al44Sn5O76", "method": "Quenched from the melt with the learned potential PET-MAD, which also gave the vibrations, and relaxed with its cell in r²SCAN (our DFT code). The gap with vibrations is from one snapshot, so its difference from the gap at rest is noisy. A gap is at Γ. It passes over one filled level for every 20 anions, and up to as many empty ones that are spread over fewer than ten atoms. Our DFT code is version 0.2.0, and VASP is version 6.6.1, in our patched build r10. PET-MAD gives forces in two ways, as the gradient of its energy and by a quicker direct prediction, which needn't agree with it. This cell was quenched with the gradient, and the glasses in the method's own check against measurements with the direct forces. The optical permittivity is from r²SCAN in VASP.", "check_against_measurements": {"summary": "Barriers for holes were compared with 18 photoemission values from three groups, mostly of simple oxides on GaN. A change of insulator within one group's values was 0.63 eV off, against 1.03 eV for predicting no change, but among the metal oxides alone it was hardly better than predicting no change. Barriers for electrons failed the same check (1.6 eV off, no better than no change), and oxynitrides, the interface's own dipole and the other properties are unchecked.", "properties": {"barrier for holes": {"bar": "missed, with an error in a change of 0.63 eV, where 0.5 was allowed and predicting no change gives 1.03", "least_change_taken_as_resolved": "0.65 eV"}}, "failed": {"barrier for electrons": "an error in a change of 1.63 eV, against a bar of 0.50 and 1.60 for predicting no change"}}, "known_limit": "Against 12 measured cases on GaN and SiC, ten of this method's conduction edges were within about 0.8 eV, as often high as low. MgO's was about 3 eV too low, and that of an oxide of Al and Ti 1.5 eV too high. So a change in the barrier for electrons between insulators was no better than predicting none.", "caveats": ["By our own rule, a cell is partly crystallised if its cations' strongest Bragg peak is over half a perfect crystal's. Glassy ones have 0.15 to 0.4 of it, and some lie between.", "The hybrid's gaps of these glasses can miss those of real films by about 2 eV either way. Silica's is 9.9 eV against a measured 8.9 (Afanas'ev and Stesmans, 2000), and MgO's barriers on GaN are 2.3 eV for holes and 0.1 for electrons, against a measured 1.2 and 2.8 (Supardan and colleagues, 2019)."], "quench_ps": 13.8, "partly_crystallised": false, "density_g_cm3": 3.433, "optical_permittivity_zz": 2.845, "gap_ev": {"r2scan": 3.222, "hse06": 4.324, "dielectric_dependent_pbe0": 6.098, "dielectric_dependent_pbe0_with_vibrations": 5.708}, "cations": {"Al": {"anions_around": 4.477, "median_bond_angstrom": 1.802}, "Sn": {"anions_around": 5.6, "median_bond_angstrom": 2.046}}, "largest_force_left_ev_angstrom": 0.044, "structure_from_learned_potential": {"lattice_angstrom": [[11.332, 0.0, 0.0], [0.0, 11.332, 0.0], [0.0, 0.0, 11.332]], "sites_fractional": [["Al", 0.4572, 0.821, 0.4605], ["O", 0.1622, 0.9051, 0.088], ["O", 0.9666, 0.3321, 0.1768], ["O", 0.6283, 0.1745, 0.0218], ["Al", 0.0356, 0.2407, 0.5749], ["Al", 0.9929, 0.4972, 0.155], ["O", 0.5574, 0.0949, 0.223], ["Al", 0.6677, 0.71, 0.6257], ["Al", 0.2835, 0.1737, 0.0137], ["Al", 0.3584, 0.6434, 0.8614], ["Al", 0.6031, 0.5973, 0.8473], ["O", 0.829, 0.5111, 0.7872], ["O", 0.7138, 0.3346, 0.6013], ["O", 0.5047, 0.2972, 0.2929], ["O", 0.472, 0.6157, 0.7512], ["Al", 0.7381, 0.4701, 0.5083], ["Al", 0.5166, 0.127, 0.3659], ["O", 0.0719, 0.3775, 0.5023], ["Al", 0.1699, 0.6061, 0.2273], ["Al", 0.9381, 0.4637, 0.6951], ["O", 0.4795, 0.9824, 0.4505], ["Al", 0.5058, 0.0007, 0.1104], ["O", 0.9023, 0.1598, 0.5059], ["O", 0.4534, 0.0, 0.7734], ["O", 0.6848, 0.979, 0.8913], ["O", 0.6923, 0.5673, 0.9824], ["O", 0.9993, 0.1053, 0.2642], ["Sn", 0.7797, 0.8761, 0.7725], ["O", 0.3116, 0.3136, 0.0699], ["O", 0.6506, 0.924, 0.123], ["O", 0.8851, 0.5157, 0.5521], ["O", 0.1924, 0.3056, 0.2721], ["O", 0.5441, 0.7823, 0.3323], ["Al", 0.9969, 0.5758, 0.4566], ["O", 0.2195, 0.9405, 0.3356], ["O", 0.1203, 0.6695, 0.4923], ["O", 0.5748, 0.8154, 0.5612], ["O", 0.1353, 0.1436, 0.0842], ["O", 0.5976, 0.4326, 0.8298], ["Al", 0.7715, 0.9382, 0.0223], ["Al", 0.1948, 0.8432, 0.9456], ["O", 0.919, 0.9753, 0.7807], ["O", 0.481, 0.6245, 0.9744], ["Al", 0.6186, 0.3081, 0.9303], ["Al", 0.7996, 0.6246, 0.2951], ["Al", 0.5676, 0.5305, 0.0693], ["Sn", 0.2982, 0.0608, 0.7421], ["Al", 0.8656, 0.8274, 0.4672], ["Al", 0.2845, 0.624, 0.4749], ["Al", 0.2173, 0.5093, 0.7336], ["O", 0.0627, 0.8211, 0.6666], ["O", 0.3213, 0.7601, 0.9657], ["O", 0.3089, 0.3492, 0.4442], ["O", 0.9857, 0.3155, 0.7065], ["O", 0.3924, 0.0722, 0.0386], ["O", 0.7809, 0.3296, 0.9577], ["Al", 0.0606, 0.9721, 0.7292], ["O", 0.2205, 0.3516, 0.7027], ["O", 0.8945, 0.6886, 0.4011], ["Al", 0.5939, 0.0571, 0.7882], ["Al", 0.8159, 0.4812, 0.9334], ["O", 0.0992, 0.1284, 0.701], ["O", 0.305, 0.5307, 0.6009], ["O", 0.1522, 0.4981, 0.1146], ["O", 0.0668, 0.7542, 0.9135], ["Al", 0.599, 0.341, 0.7034], ["Al", 0.5833, 0.2469, 0.1645], ["O", 0.9326, 0.5475, 0.0116], ["Al", 0.544, 0.624, 0.338], ["Al", 0.6712, 0.8489, 0.2622], ["O", 0.2214, 0.9578, 0.5956], ["O", 0.243, 0.6814, 0.7598], ["O", 0.8385, 0.5021, 0.2141], ["O", 0.1821, 0.95, 0.8339], ["Sn", 0.272, 0.0598, 0.46], ["O", 0.282, 0.5046, 0.8835], ["Al", 0.0815, 0.2337, 0.2006], ["O", 0.3404, 0.1642, 0.5976], ["Al", 0.7826, 0.2047, 0.0488], ["Al", 0.216, 0.416, 0.9977], ["O", 0.1171, 0.1444, 0.4662], ["Sn", 0.9387, 0.7243, 0.0396], ["Sn", 0.019, 0.0121, 0.1122], ["O", 0.1001, 0.345, 0.926], ["O", 0.0635, 0.5555, 0.7239], ["Al", 0.1503, 0.8245, 0.53], ["O", 0.7875, 0.3502, 0.4034], ["Al", 0.9941, 0.0646, 0.4168], ["Al", 0.2687, 0.8751, 0.2058], ["O", 0.7476, 0.7305, 0.2046], ["Al", 0.1676, 0.4105, 0.3876], ["O", 0.3078, 0.7806, 0.4856], ["Al", 0.4065, 0.7181, 0.0987], ["O", 0.5958, 0.2145, 0.7951], ["O", 0.5, 0.6039, 0.1896], ["O", 0.4197, 0.8719, 0.1511], ["O", 0.6806, 0.9997, 0.6655], ["Al", 0.6326, 0.9684, 0.5186], ["O", 0.5621, 0.3771, 0.0672], ["O", 0.2544, 0.5426, 0.3455], ["Al", 0.761, 0.2269, 0.4968], ["O", 0.7427, 0.2527, 0.1924], ["O", 0.2744, 0.7175, 0.1942], ["O", 0.6817, 0.5626, 0.3797], ["O", 0.0457, 0.5062, 0.3215], ["Al", 0.4693, 0.5425, 0.6103], ["O", 0.806, 0.7881, 0.6073], ["O", 0.026, 0.6679, 0.1806], ["O", 0.8662, 0.0769, 0.0346], ["Al", 0.1205, 0.2659, 0.7967], ["O", 0.4736, 0.3822, 0.6245], ["O", 0.4526, 0.6124, 0.4631], ["Al", 0.3483, 0.2935, 0.3026], ["O", 0.6693, 0.728, 0.7794], ["O", 0.6363, 0.5594, 0.5996], ["O", 0.2527, 0.1813, 0.861], ["O", 0.3609, 0.1418, 0.3384], ["Al", 0.092, 0.704, 0.7641], ["O", 0.8195, 0.8077, 0.9413], ["Al", 0.8327, 0.3555, 0.2584], ["Al", 0.33, 0.3257, 0.5941], ["O", 0.9065, 0.8824, 0.1269], ["O", 0.6446, 0.1286, 0.4623], ["O", 0.9968, 0.9141, 0.4602], ["O", 0.7405, 0.9061, 0.4008]]}, "structure_after_r2scan": {"lattice_angstrom": [[11.198, -0.008, 0.133], [-0.008, 11.322, 0.094], [0.133, 0.094, 11.436]], "sites_fractional": [["Al", 0.458, 0.8127, 0.4587], ["O", 0.1639, 0.9071, 0.0863], ["O", 0.9735, 0.3321, 0.1806], ["O", 0.6329, 0.1734, 0.0243], ["Al", 0.0359, 0.2348, 0.5791], ["Al", 0.9935, 0.4968, 0.1521], ["O", 0.5559, 0.0939, 0.2242], ["Al", 0.6671, 0.7084, 0.6276], ["Al", 0.2876, 0.1773, 0.0116], ["Al", 0.3563, 0.6459, 0.8597], ["Al", 0.6019, 0.5949, 0.8478], ["O", 0.8275, 0.514, 0.786], ["O", 0.7107, 0.332, 0.6014], ["O", 0.5109, 0.2985, 0.2949], ["O", 0.4728, 0.6166, 0.7502], ["Al", 0.7369, 0.4677, 0.5065], ["Al", 0.5196, 0.1232, 0.3676], ["O", 0.0726, 0.369, 0.503], ["Al", 0.168, 0.6056, 0.2277], ["Al", 0.9371, 0.4626, 0.6936], ["O", 0.4768, 0.9774, 0.4515], ["Al", 0.5106, 0.0031, 0.1089], ["O", 0.9018, 0.1552, 0.5097], ["O", 0.4496, 0.999, 0.7751], ["O", 0.6844, 0.9812, 0.8895], ["O", 0.6912, 0.5666, 0.9806], ["O", 0.0018, 0.1053, 0.2672], ["Sn", 0.7784, 0.8761, 0.7707], ["O", 0.3115, 0.3188, 0.0569], ["O", 0.6569, 0.9283, 0.1226], ["O", 0.8842, 0.5129, 0.5511], ["O", 0.2015, 0.3083, 0.2754], ["O", 0.5486, 0.7828, 0.3286], ["Al", 0.9939, 0.5781, 0.4544], ["O", 0.225, 0.9474, 0.3274], ["O", 0.1161, 0.6682, 0.4943], ["O", 0.5735, 0.8118, 0.5604], ["O", 0.1412, 0.147, 0.0889], ["O", 0.595, 0.4311, 0.8314], ["Al", 0.7754, 0.9449, 0.0171], ["Al", 0.1916, 0.8421, 0.9459], ["O", 0.9154, 0.9799, 0.7692], ["O", 0.4779, 0.6206, 0.9731], ["Al", 0.6179, 0.3062, 0.9317], ["Al", 0.8023, 0.6229, 0.2921], ["Al", 0.5649, 0.5279, 0.0688], ["Sn", 0.2943, 0.0623, 0.7446], ["Al", 0.8645, 0.8263, 0.4652], ["Al", 0.2811, 0.6264, 0.4738], ["Al", 0.2171, 0.5114, 0.7335], ["O", 0.0552, 0.8157, 0.6719], ["O", 0.3208, 0.7608, 0.9633], ["O", 0.3119, 0.3555, 0.4503], ["O", 0.9825, 0.3136, 0.7079], ["O", 0.3982, 0.0778, 0.039], ["O", 0.7824, 0.3315, 0.9548], ["Al", 0.0619, 0.97, 0.7243], ["O", 0.221, 0.3534, 0.7047], ["O", 0.8914, 0.6885, 0.3989], ["Al", 0.5915, 0.0566, 0.7882], ["Al", 0.8179, 0.483, 0.9317], ["O", 0.1007, 0.1301, 0.7027], ["O", 0.3041, 0.5379, 0.6012], ["O", 0.1537, 0.5003, 0.1136], ["O", 0.0638, 0.7522, 0.9186], ["Al", 0.596, 0.3415, 0.7067], ["Al", 0.5857, 0.2455, 0.1657], ["O", 0.9317, 0.5488, 0.0117], ["Al", 0.5446, 0.6249, 0.3336], ["Al", 0.678, 0.8499, 0.2581], ["O", 0.2116, 0.9542, 0.5999], ["O", 0.2408, 0.6854, 0.7607], ["O", 0.839, 0.4987, 0.2148], ["O", 0.1773, 0.9481, 0.8332], ["Sn", 0.2743, 0.0502, 0.4624], ["O", 0.2795, 0.5068, 0.8799], ["Al", 0.0904, 0.235, 0.2059], ["O", 0.3403, 0.1607, 0.5985], ["Al", 0.7877, 0.2078, 0.0469], ["Al", 0.2118, 0.4181, 0.9933], ["O", 0.1196, 0.139, 0.4685], ["Sn", 0.9298, 0.7254, 0.0453], ["Sn", 0.022, 0.0165, 0.114], ["O", 0.0938, 0.3485, 0.9246], ["O", 0.062, 0.5545, 0.7259], ["Al", 0.1435, 0.8201, 0.5364], ["O", 0.7874, 0.347, 0.4039], ["Al", 0.996, 0.0627, 0.4187], ["Al", 0.2711, 0.8772, 0.2013], ["O", 0.7548, 0.7298, 0.1987], ["Al", 0.1684, 0.4113, 0.3901], ["O", 0.3028, 0.7836, 0.4838], ["Al", 0.4059, 0.7184, 0.0942], ["O", 0.5926, 0.2139, 0.7983], ["O", 0.5003, 0.6048, 0.1878], ["O", 0.4235, 0.8711, 0.144], ["O", 0.6759, 0.9973, 0.6643], ["Al", 0.6298, 0.9646, 0.5199], ["O", 0.5624, 0.3748, 0.0685], ["O", 0.2556, 0.5458, 0.346], ["Al", 0.7603, 0.2241, 0.4995], ["O", 0.747, 0.2512, 0.1906], ["O", 0.2723, 0.7191, 0.1918], ["O", 0.6811, 0.5607, 0.3771], ["O", 0.0465, 0.5065, 0.3239], ["Al", 0.4674, 0.5452, 0.6104], ["O", 0.8049, 0.7883, 0.6053], ["O", 0.0207, 0.6657, 0.1811], ["O", 0.8731, 0.0813, 0.0286], ["Al", 0.1169, 0.2679, 0.7985], ["O", 0.4712, 0.384, 0.6279], ["O", 0.4529, 0.6213, 0.4621], ["Al", 0.355, 0.2957, 0.3159], ["O", 0.6694, 0.7271, 0.7797], ["O", 0.6358, 0.559, 0.5975], ["O", 0.2494, 0.1809, 0.8626], ["O", 0.3647, 0.1457, 0.3502], ["Al", 0.0875, 0.7015, 0.7709], ["O", 0.8203, 0.8127, 0.9399], ["Al", 0.8349, 0.3516, 0.2595], ["Al", 0.3299, 0.3212, 0.5968], ["O", 0.907, 0.8875, 0.1239], ["O", 0.6446, 0.1251, 0.463], ["O", 0.9994, 0.9102, 0.4611], ["O", 0.742, 0.9052, 0.3973]]}, "run_times": ["r²SCAN and HSE06 on the channel's crystal in our DFT code (4 atoms): 11 s on 16 vCPUs (Intel Xeon).", "melt and quench of the insulator on the channel with PET-MAD, 10 runs (307 atoms): 1,553 to 4,521 s each on 16 vCPUs (AMD EPYC).", "r²SCAN relaxation of the stack in our DFT code, 10 runs (397 atoms): 429 to 1,533 s each on 16 vCPUs (AMD EPYC, Intel Xeon).", "melt, quench and vibrations of the glass with PET-MAD, on its energy's gradient, 6 runs (125 atoms): 2,498 to 5,514 s each on 4 vCPUs (AMD EPYC, Intel Xeon).", "r²SCAN relaxation of the glass in our DFT code, 6 runs (125 atoms): 71 to 887 s each on 16 vCPUs (AMD EPYC, Intel Xeon).", "levels of the glass in our DFT code, once with HSE06 and twice with dielectric-dependent PBE0, 6 runs (125 atoms): 195 to 324 s each on 16 vCPUs (AMD EPYC)."]}